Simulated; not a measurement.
{"formula": "HfMoP", "space_group": "P-62m", "property": "Bader charges", "method": {"name": "r²SCAN, with Bader's analysis of the density", "program": "our DFT code", "known_error": "In our tests on over 100 crystals, our DFT code's and VASP's mean charges of an element differed by 0.01 e in the median, and by about 0.3 e at most, in perchlorates, where our DFT code's match a calculation with all the electrons."}, "notes": ["Sites are numbered by element in the order of the structure's list, and are given only where an element's atoms differ by 0.05 e or more.", "A Bader charge is not an oxidation state: in a salt it's usually smaller, and in an alloy it also counts how the atoms share the space.", "Our own script averages the atoms' charges, and gives any maximum of the density on a bond between two like atoms of a non-metal or metalloid to those atoms.", "Electrons between the atoms, as in an electride, count as an atom's unless the density has a maximum there.", "The values leave out spin–orbit coupling."], "values": {"mean_charges_e": {"Hf": 1.57, "Mo": -0.04, "P": -1.53}, "charges_of_unlike_sites_e": {"P1": -1.33, "P2": -1.63}, "mean_basin_volumes_Å3": {"Hf": 12.9, "Mo": 16.5, "P": 17.4}}, "structure": {"cell": {"a": 6.903, "c": 3.405}, "sites": [["Hf", "3f", 0.4027, 0, 0], ["Mo", "3g", 0.7471, 0, 0.5], ["P", "1a", 0, 0, 0], ["P", "2d", "1/3", "2/3", 0.5]], "relaxed_in": "r²SCAN", "starting_structure": "a calculated one from the Materials Project"}, "ground_state": {"method": "r²SCAN", "program": "our DFT code", "energy_above_hull_meV_per_atom": 0, "magnetic_order": "none"}, "run_times": {"this_property": ["Our DFT code, r²SCAN single point with Bader charges (9 atoms, 735 k-points): 19 s on 4 vCPUs (AMD EPYC)."]}}